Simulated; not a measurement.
{"material": "amorphous SiO₂/largely crystalline HfO₂ with an oxide layer of 75% Li and 25% Ca", "family": "dipole layers between amorphous silica and largely crystalline hafnia", "design": {"dopant": "Li", "codopant": "Ca", "share": 25}, "added_cations_1e14_per_cm2": {"Ca": 1.81, "Li": 5.44}, "method": "Learned potentials made this structure. NEP89 quenched the two films, and PET-MAD relaxed them, and then, with every mass set to 25 u, melted the middle of the stack at 5000 K, held it at 3200 K for 4.5 ps, cooled it to 1400 K in 9 ps and then to 100 K, and relaxed it. r²SCAN at 500 eV (PAW, Γ point, dipole correction) then relaxed it for up to 12 steps, towards 0.12 eV/Å. Atoms tagged 0 stayed where the potentials put them, and those tagged 2 moved as one body. The undoped stacks' and crystalline oxides' values were calculated beforehand in the DFT code, with the same PAW files. A threshold shift is the vacuum step of a blank, which is the same stack with a layer of HfO₂, less this stack's.", "check_against_measurements": "This method missed its check: for six elements, differences between mean shifts were 0.32 V off, where 0.25 was allowed and predicting no change gives 0.44. That supports a large change's direction, and not its size. The other quantities are unchecked. No measured shift was compared for Ca. No measured shift was compared for Li.", "limits": "There is no silicon channel, gate metal or fixed charge, and the layer was put at the interface by hand. The potentials have no explicit long-range electrostatics. PET-MAD's energies favour large dipoles more than r²SCAN's do, so it probably exaggerates differences between layers. The slab's free faces can set its gap. The melt's height is fixed by an assumed volume for each oxide, which the added thickness mostly repeats.", "note": "This is one small glass. Its step scatters from glass to glass by 0.6 to 1.2 V, depending on the layer, so only the mean of many is a prediction. A state's shares are as the DFT code divides it among the atoms, and another division would give other shares.", "zero_of_the_shifts": "The blank only adds HfO₂ to HfO₂, which should shift nothing, yet its vacuum step lies 0.26 ± 0.05 V from that of the stack with no layer, for an unknown cause. So the zero of these shifts is unsure by about that much, and those from the blank were mostly more negative than the measured ones.", "threshold_shift_of_all_cells_V": {"mean": -0.872, "standard_error": 0.086, "cells": 127, "mean_from_the_stack_with_no_layer": -0.613}, "r2SCAN": {"vacuum_step_hafnia_less_silica_eV": -0.509, "slab_gap_eV": 3.925, "highest_filled_state_shares": {"O": 0.95, "Si": 0.0, "Hf": 0.05, "Ca": 0.0, "Li": 0.0}, "lowest_empty_state_shares": {"O": 0.47, "Si": 0.01, "Hf": 0.51, "Ca": 0.0, "Li": 0.01}, "threshold_shift_V": -1.166, "largest_force_left_eV_per_angstrom": 0.259, "dopants": {"Ca": {"effective_coordination_number": 4.08, "oxygen_bond_angstrom": 2.305, "share_of_its_oxygens_on_Si": 0.56, "share_of_its_oxygens_on_Hf": 0.44}, "Li": {"effective_coordination_number": 3.13, "oxygen_bond_angstrom": 1.956, "share_of_its_oxygens_on_Si": 0.56, "share_of_its_oxygens_on_Hf": 0.72}}, "Si_O_Si_bridges": 41, "oxygens_on_one_Si": 14, "O_O_bonds": 0}, "structure_from_the_learned_potentials": {"cell_angstrom": [10.5, 10.5, 28.0], "elements": "O O O Si O O O Si Si Si O O O O Si O O O O O O O O O O Si Si O O O Si Si O Si O O Si O O O Si Si Si O Si O O Si O O O O O O O O Si O Si O O Si Si O Si O Si Si O Si O O O Hf O O Hf O O Hf O O O Hf O O Hf Hf Hf O O Hf Hf O O O Hf Hf O O O O O O O Hf O Hf Hf Hf O O O O O O O Hf O O Hf O O Hf O Hf O O O Hf Hf O Hf O O O O O O O O Hf Hf O O O Ca O Li Li Li O O Li Ca Li Li", "tags": "1001110110101101100000101001101011100010000010100111001000101100001101112212211111121222211122112122221221111212122211112211211111112121122221211111111111111", "positions_angstrom": [[0.236, 10.033, 15.591], [8.244, 7.063, 5.202], [1.873, 1.411, 7.021], [2.811, 6.71, 15.562], [4.106, 6.695, 16.496], [2.335, 5.927, 10.111], [1.326, 9.439, 7.29], [6.625, 8.238, 14.103], [9.76, 2.596, 9.648], [7.905, 9.722, 8.497], [6.47, 0.964, 11.829], [9.821, 8.393, 6.48], [5.493, 7.908, 12.902], [0.504, 2.417, 10.636], [4.308, 3.884, 6.41], [2.335, 9.662, 9.666], [2.242, 3.804, 11.918], [9.495, 9.501, 8.827], [7.973, 9.884, 5.287], [5.726, 4.216, 5.687], [7.394, 2.097, 5.554], [3.8, 10.243, 7.516], [0.828, 1.925, 13.271], [7.485, 3.846, 7.604], [7.718, 9.152, 13.342], [7.238, 3.66, 5.991], [0.405, 1.994, 6.771], [4.398, 4.145, 10.538], [6.992, 10.134, 9.771], [1.698, 5.361, 7.757], [5.112, 0.129, 15.35], [2.68, 9.256, 8.138], [7.444, 5.825, 9.425], [2.164, 9.848, 11.3], [8.51, 1.766, 10.248], [7.784, 0.582, 7.617], [1.443, 4.853, 6.227], [3.001, 4.612, 5.716], [2.506, 0.972, 11.555], [8.394, 4.509, 5.212], [8.338, 4.94, 8.462], [3.43, 1.327, 7.411], [1.965, 6.646, 8.696], [0.536, 7.417, 8.753], [6.977, 1.244, 10.384], [4.382, 4.26, 8.014], [9.344, 4.158, 9.514], [0.031, 8.687, 7.883], [7.431, 8.528, 7.459], [0.787, 9.414, 11.931], [3.365, 8.825, 11.851], [5.305, 2.362, 18.796], [0.649, 3.451, 6.134], [0.347, 5.81, 5.423], [6.142, 2.519, 9.659], [4.195, 2.248, 6.323], [9.213, 5.822, 5.738], [9.158, 5.789, 7.365], [1.54, 2.249, 11.861], [9.852, 1.128, 5.89], [7.132, 6.858, 14.762], [3.122, 4.973, 11.168], [8.248, 0.815, 6.063], [3.086, 7.684, 8.078], [8.273, 8.459, 6.044], [10.147, 2.132, 8.166], [3.9, 7.613, 12.768], [4.705, 3.188, 9.234], [3.798, 1.894, 8.883], [10.14, 2.564, 14.236], [1.632, 7.65, 16.246], [5.833, 9.188, 15.172], [9.233, 1.118, 20.522], [5.309, 9.955, 21.223], [4.847, 6.077, 18.815], [4.035, 2.812, 22.42], [5.508, 6.276, 20.91], [8.241, 10.129, 17.882], [9.529, 7.973, 20.003], [3.335, 1.758, 18.332], [1.966, 5.343, 15.302], [7.53, 5.065, 18.123], [10.067, 4.083, 13.656], [2.929, 7.838, 22.167], [0.104, 2.422, 15.791], [1.141, 4.488, 20.727], [5.402, 2.742, 20.88], [7.863, 1.076, 22.058], [0.471, 6.485, 20.71], [5.804, 4.053, 15.992], [7.875, 2.186, 17.107], [6.608, 0.881, 18.276], [2.689, 4.491, 22.03], [3.49, 9.793, 22.615], [9.101, 4.0, 20.173], [7.204, 7.173, 19.857], [0.07, 2.686, 20.987], [4.594, 8.066, 18.375], [6.108, 8.224, 21.712], [6.957, 6.063, 22.408], [3.895, 4.396, 20.385], [6.423, 4.461, 20.503], [2.085, 2.66, 19.515], [8.823, 9.597, 22.021], [1.234, 8.433, 21.257], [8.512, 5.544, 13.869], [10.169, 2.221, 18.555], [2.141, 9.782, 16.101], [9.088, 3.831, 17.941], [8.084, 7.697, 21.582], [5.994, 1.261, 14.608], [9.231, 2.745, 22.54], [8.954, 4.756, 15.969], [1.558, 2.821, 22.592], [1.659, 6.247, 22.471], [1.213, 0.83, 21.052], [5.731, 9.594, 19.15], [8.123, 8.116, 18.273], [6.4, 7.677, 17.357], [1.749, 6.524, 19.155], [10.32, 9.926, 20.459], [3.962, 7.866, 20.509], [1.909, 0.976, 17.12], [7.068, 2.85, 15.123], [6.246, 0.132, 22.798], [5.971, 5.619, 17.141], [3.118, 7.555, 14.183], [0.292, 9.894, 18.543], [10.167, 6.729, 14.311], [0.047, 6.068, 16.183], [2.366, 4.589, 18.846], [3.073, 9.13, 17.789], [7.995, 4.389, 21.906], [5.12, 0.56, 16.944], [6.526, 1.014, 20.494], [8.71, 1.802, 14.18], [0.502, 4.681, 17.718], [6.756, 2.828, 22.388], [9.387, 6.122, 21.918], [3.912, 1.016, 20.544], [4.114, 6.104, 22.429], [10.123, 0.804, 17.197], [2.788, 1.212, 22.191], [3.571, 10.46, 14.907], [9.572, 7.342, 17.283], [7.167, 4.036, 13.525], [6.848, 4.641, 11.311], [3.206, 3.511, 17.401], [8.703, 6.774, 10.465], [7.455, 0.625, 13.353], [6.372, 9.535, 11.776], [8.293, 6.146, 12.066], [3.735, 6.06, 12.206], [1.046, 5.192, 13.565], [10.001, 8.956, 13.657], [1.738, 3.396, 16.164], [1.321, 8.16, 18.247]]}, "structure_after_r2SCAN": {"cell_angstrom": [10.5, 10.5, 28.0], "elements": "O O O Si O O O Si Si Si O O O O Si O O O O O O O O O O Si Si O O O Si Si O Si O O Si O O O Si Si Si O Si O O Si O O O O O O O O Si O Si O O Si Si O Si O Si Si O Si O O O Hf O O Hf O O Hf O O O Hf O O Hf Hf Hf O O Hf Hf O O O Hf Hf O O O O O O O Hf O Hf Hf Hf O O O O O O O Hf O O Hf O O Hf O Hf O O O Hf Hf O Hf O O O O O O O O Hf Hf O O O Ca O Li Li Li O O Li Ca Li Li", "tags": "1001110110101101100000101001101011100010000010100111001000101100001101112212211111121222211122112122221221111212122211112211211111112121122221211111111111111", "positions_angstrom": [[0.209, 10.761, 15.647], [8.244, 7.063, 5.202], [1.873, 1.411, 7.021], [2.898, 7.291, 15.429], [4.2, 7.393, 16.356], [2.346, 5.968, 10.119], [1.326, 9.439, 7.29], [6.674, 8.646, 14.113], [9.825, 2.669, 9.641], [7.905, 9.722, 8.497], [6.562, 1.057, 11.819], [9.821, 8.393, 6.48], [5.707, 8.107, 12.817], [0.614, 2.583, 10.583], [4.308, 3.884, 6.41], [2.314, 9.76, 9.638], [2.382, 3.959, 11.929], [9.495, 9.501, 8.827], [7.973, 9.884, 5.287], [5.726, 4.216, 5.687], [7.394, 2.097, 5.554], [3.8, 10.243, 7.516], [0.781, 2.246, 13.218], [7.485, 3.846, 7.604], [7.863, 9.479, 13.433], [7.238, 3.66, 5.991], [0.405, 1.994, 6.771], [4.477, 4.162, 10.487], [7.057, 10.173, 9.795], [1.698, 5.361, 7.757], [5.111, 0.667, 15.243], [2.68, 9.256, 8.138], [7.481, 5.829, 9.461], [2.285, 10.01, 11.274], [8.597, 1.819, 10.246], [7.784, 0.582, 7.617], [1.443, 4.853, 6.227], [3.001, 4.612, 5.716], [2.563, 1.144, 11.561], [8.394, 4.509, 5.212], [8.338, 4.94, 8.462], [3.43, 1.327, 7.411], [1.965, 6.646, 8.696], [0.536, 7.417, 8.753], [7.051, 1.319, 10.366], [4.382, 4.26, 8.014], [9.437, 4.226, 9.45], [0.031, 8.687, 7.883], [7.431, 8.528, 7.459], [0.976, 9.559, 12.017], [3.576, 9.022, 11.681], [5.364, 3.034, 18.724], [0.649, 3.451, 6.134], [0.347, 5.81, 5.423], [6.175, 2.459, 9.54], [4.195, 2.248, 6.323], [9.213, 5.822, 5.738], [9.158, 5.789, 7.365], [1.61, 2.439, 11.848], [9.852, 1.128, 5.89], [7.076, 7.295, 14.936], [3.26, 5.061, 11.108], [8.248, 0.815, 6.063], [3.086, 7.684, 8.078], [8.273, 8.459, 6.044], [10.147, 2.132, 8.166], [4.128, 7.802, 12.561], [4.754, 3.166, 9.212], [3.798, 1.894, 8.883], [10.163, 3.042, 14.165], [1.767, 8.394, 15.862], [5.75, 9.712, 14.91], [9.283, 1.905, 20.485], [5.36, 10.741, 21.186], [5.012, 6.871, 18.708], [4.086, 3.599, 22.383], [5.559, 7.062, 20.873], [8.284, 10.759, 17.945], [9.6, 8.728, 19.938], [3.37, 2.526, 18.357], [1.987, 5.925, 15.434], [7.867, 6.405, 17.917], [10.093, 4.542, 13.506], [2.979, 8.624, 22.129], [0.14, 3.038, 15.707], [1.191, 5.275, 20.69], [5.453, 3.529, 20.843], [7.913, 1.862, 22.021], [0.522, 7.271, 20.673], [6.085, 4.701, 16.187], [7.972, 2.793, 17.061], [6.633, 1.496, 18.247], [2.739, 5.278, 21.992], [3.54, 10.579, 22.578], [9.114, 4.782, 20.112], [7.234, 7.976, 19.849], [0.121, 3.473, 20.95], [4.62, 8.832, 18.336], [6.158, 9.01, 21.674], [7.008, 6.849, 22.37], [3.945, 5.182, 20.347], [6.473, 5.247, 20.466], [2.11, 3.443, 19.511], [8.873, 10.383, 21.983], [1.285, 9.22, 21.22], [8.609, 6.003, 13.873], [10.203, 3.024, 18.461], [2.126, 10.544, 16.128], [9.121, 4.625, 17.94], [8.134, 8.484, 21.544], [5.954, 1.846, 14.511], [9.282, 3.532, 22.502], [9.122, 5.392, 15.928], [1.608, 3.608, 22.555], [1.709, 7.033, 22.434], [1.263, 1.616, 21.014], [5.668, 10.386, 19.157], [8.221, 8.621, 18.194], [6.411, 8.627, 17.29], [1.827, 7.315, 19.118], [10.37, 10.712, 20.421], [4.013, 8.652, 20.471], [2.074, 1.805, 17.034], [7.072, 3.365, 15.13], [6.297, 0.919, 22.76], [6.128, 6.519, 16.93], [3.25, 7.588, 13.87], [0.388, 10.755, 18.524], [10.231, 7.219, 14.251], [0.153, 6.778, 16.195], [2.415, 5.361, 18.827], [3.015, 9.785, 17.761], [8.045, 5.175, 21.868], [5.251, 1.061, 16.831], [6.576, 1.8, 20.456], [8.696, 2.332, 14.186], [0.466, 5.484, 17.817], [6.807, 3.614, 22.351], [9.438, 6.908, 21.88], [3.963, 1.802, 20.507], [4.164, 6.89, 22.392], [9.993, 1.522, 17.176], [2.838, 1.998, 22.154], [3.552, 11.03, 14.848], [9.853, 8.269, 17.146], [7.137, 4.602, 13.578], [6.541, 5.451, 11.501], [3.259, 4.28, 17.416], [8.92, 6.699, 10.442], [7.463, 1.038, 13.397], [6.754, 9.663, 11.754], [8.304, 6.647, 12.084], [4.124, 6.243, 11.889], [1.03, 5.779, 13.674], [10.144, 9.467, 13.766], [1.8, 3.858, 16.194], [1.29, 8.973, 18.315]]}, "run_times": ["melt and quench of 2 cells with the learned potential PET-MAD, 64 runs (157 atoms): 1,968 to 5,883 s each on 4 vCPUs (AMD EPYC, Intel Xeon).", "r²SCAN relaxation, 127 runs (157 atoms): 94 to 970 s each on 16 vCPUs (AMD EPYC, Intel Xeon).", "HSE06 single point, 4 runs (157 atoms): 369 to 795 s each on 16 vCPUs (AMD EPYC, Intel Xeon)."]}